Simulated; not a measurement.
{"formula": "Sr2PtZn2", "space_group": "C2/m", "property": "Bader charges", "method": {"name": "r²SCAN, with Bader's analysis of the density", "program": "our DFT code", "known_error": "In our tests on over 100 crystals, our DFT code's and VASP's mean charges of an element differed by 0.01 e in the median, and by about 0.3 e at most, in perchlorates, where our DFT code's match a calculation with all the electrons."}, "notes": ["Sites are numbered by element in the order of the structure's list, and are given only where an element's atoms differ by 0.05 e or more.", "A Bader charge is not an oxidation state: in a salt it's usually smaller, and in an alloy it also counts how the atoms share the space.", "Our own script averages the atoms' charges, and gives any maximum of the density on a bond between two like atoms of a non-metal or metalloid to those atoms.", "Electrons between the atoms, as in an electride, count as an atom's unless the density has a maximum there.", "The values leave out spin–orbit coupling."], "structure": {"cell": {"a": 11.516, "b": 4.327, "c": 11.815, "beta": 115.89}, "sites": [["Sr", "4i", 0.0941, 0, 0.3846], ["Sr", "4i", 0.2976, 0, 0.8626], ["Pt", "4i", 0.4287, 0, 0.1854], ["Zn", "4i", 0.0398, 0, 0.9126], ["Zn", "4i", 0.3893, 0, 0.3815]], "relaxed_in": "r²SCAN", "starting_structure": "a calculated one from the Alexandria database"}, "values": {"mean_charges_e": {"Sr": 1.32, "Pt": -1.61, "Zn": -0.52}, "charges_of_unlike_sites_e": {"Sr1": 1.27, "Sr2": 1.38, "Zn1": -0.23, "Zn2": -0.82}, "mean_basin_volumes_Å3": {"Sr": 21.5, "Pt": 34.0, "Zn": 27.8}}, "ground_state": {"method": "r²SCAN", "program": "our DFT code", "energy_above_hull_meV_per_atom": 20, "magnetic_order": "none"}, "notes_on_the_results": {"notes": ["The remaining notes are on the crystal's structure and ground state.", "Another structure of this formula, one from Alexandria in space group C2/m too but with its atoms arranged differently, lies 9 meV per atom below the crystal."]}, "run_times": {"this_property": ["Our DFT code, r²SCAN single point with Bader charges (10 atoms, 400 k-points): 23 s on 16 vCPUs (AMD EPYC)."]}}